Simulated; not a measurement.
{"formula": "TaCo2Cu", "space_group": "P4/mmm", "property": "relaxed structure and formation energy", "method": {"name": "r²SCAN", "program": "dft", "known_error": "On magnetic metals in our tests, it missed measured formation enthalpies by 0.08 eV per atom and volumes by 2% on average. Its competing phases and elements may have used any of our builds. Put on one zero, their energies agreed within 0.13 meV per atom in nine of ten, but about one magnetic run in fifty ended in another state."}, "notes": ["A learned potential took the relaxation's first steps, and DFT finished it. No distortion of lower symmetry was looked for, except any that an order of spins or orbitals brings, so the crystal may be unstable against one.", "The values with spin–orbit coupling rest on a further run, with no atom moved and the spins started along c. All the others leave it out.", "The hull is built from a list of measured and predicted phases of these elements, in the same method. Most of those were relaxed by a learned potential and then loosely by DFT, which in a few left the potential's cell as it was.", "In our tests the cohesive energies of 22 transition metals missed by 0.4 eV per atom on average, and a compound carries its elements' errors in proportion.", "The states at the Fermi level are averaged over about 0.1 eV.", "The formation energy is relative to bcc Ta, ferromagnetic fcc Co (lower in r²SCAN than its usual form) and fcc Cu.", "r²SCAN puts the magnetic metals Cr, Fe and Co too low in energy beside many of their compounds, so one that has been made can seem unstable, most of all where that element is among its competing phases. In our tests, the formation energies of CoSb, Co₂P, Zr₂Co, HfCo₂, FeGe, FeSi and Cr₃Si lay about 0.1 to 0.2 eV per atom above measured ones, but those of Pt's alloys with Cr or Fe (CrPt₃, FePt, FePt₃ and Fe₃Pt) lay about as far below."], "caution": "Some of these results are doubtful; see the notes after them.", "structure": {"cell": {"a": 3.81, "c": 3.334}, "sites": [["Ta", "1a", 0, 0, 0], ["Co", "2e", 0, 0.5, 0.5], ["Cu", "1c", 0.5, 0.5, 0]], "relaxed_in": "r²SCAN", "before_relaxation": {"source": "a calculated one from the Alexandria database", "space_group": "P4/mmm", "cell": {"a": 3.84, "c": 3.374}, "sites": [["Ta", "1a", 0, 0, 0], ["Co", "2e", 0, 0.5, 0.5], ["Cu", "1c", 0.5, 0.5, 0]]}}, "values": {"formation_energy_eV_per_atom": -0.011, "energy_above_hull_meV_per_atom": 92, "cohesive_energy_eV_per_atom": 5.34, "band_gap_eV": 0.0, "states_at_fermi_level_per_eV_per_atom": 0.12, "unenhanced_sommerfeld_coefficient_mJ_per_K2_per_mol_of_atoms": 0.28, "density_g_per_cm3": 12.43, "volume_Å3_per_atom": 12.1, "magnetic_order": "antiferromagnetic", "kind_of_order_is_decided_in_this_method": true, "net_moment_μB_per_formula_unit": 0.0, "formation_energy_with_spin_orbit_eV_per_atom": -0.018, "band_gap_with_spin_orbit_eV": 0.0, "states_at_fermi_level_with_spin_orbit_per_eV_per_atom": 0.12, "dimensions_of_bonding": 3, "is_polar": false, "nearest_neighbours_Å": {"Co–Cu": 2.53, "Ta–Co": 2.53}, "neighbours": {"Ta": "8 Co at 2.53 Å and 4 Cu at 2.69 Å [cuboctahedron]", "Co": "4 Ta at 2.53 Å, 4 Cu at 2.53 Å and 4 Co at 2.69 Å [cuboctahedron]", "Cu": "8 Co at 2.53 Å and 4 Ta at 2.69 Å [cuboctahedron]"}, "shortest_distances_of_other_pairs_Å": {"Ta–Ta": 3.33, "Cu–Cu": 3.33}, "lowest_mixture_of_other_formulas": [{"formula": "TaCo", "space_group": "Pm-3m", "share_of_atoms": 0.5, "formation_energy_eV_per_atom": -0.207, "structure_is_from": "the Materials Project"}, {"formula": "Co", "share_of_atoms": 0.25}, {"formula": "Cu", "share_of_atoms": 0.25}], "energy_above_that_mixture_meV_per_atom": 92}, "notes_on_the_results": {"notes": ["Another structure of this formula, one built by analogy with a form of TaRh₂Cu, in space group Fm-3m, lies 58 meV per atom below the crystal. That structure has a formation energy of −0.069 eV per atom and 12.5 Å³ per atom, and is listed with 4 atoms in its primitive cell. On its own mesh of k-points, that structure's gap is zero in r²SCAN.", "DFT often gives a metal weak moments that the real one lacks, so this one's may not be real.", "It has no gap, as the valence and conduction bands overlap, by at least 0.67 eV.", "With spin–orbit coupling it has no gap, as the valence and conduction bands overlap by at least 0.77 eV. Without it there is none, as they overlap by at least 0.67 eV. The two overlaps come from different k-points, so a change in them needn't all be the coupling's."]}, "run_times": {"relaxation_and_ground_state": ["The learned potential PET-OMat, first guess at the structure, which DFT may not use (4 atoms): 10 s on 4 vCPUs (AMD EPYC).", "r²SCAN single point, 11 runs: from 6 s (4 atoms, 896 k-points, light settings) to 30 s (8 atoms, 448 k-points, spin-polarised, light settings) on 4 vCPUs (AMD EPYC), summing to 2.6 min.", "r²SCAN single point (8 atoms, 2,250 k-points, spin-polarised): 39 s on 16 vCPUs (AMD EPYC).", "r²SCAN relaxation, 2 runs (4 atoms, 768 k-points, 6 steps): 10 to 11 s each on 4 vCPUs (AMD EPYC).", "r²SCAN relaxation, 3 runs: from 10 s (4 atoms, 4,500 k-points, 4 steps) to 33 s (8 atoms, 2,250 k-points, spin-polarised, 4 steps) on 16 vCPUs (AMD EPYC), summing to 54 s.", "r²SCAN single point with band energies, 4 runs (8 atoms, 2,250 k-points, spin-polarised): from 22 s (bands at 16 k-points) to 37 s (bands at 339 k-points) on 16 vCPUs (AMD EPYC), summing to 2.1 min.", "r²SCAN single point with density of states (8 atoms, 216 k-points, 1,728-point k-mesh for the density of states, spin-polarised): 14 s on 16 vCPUs (AMD EPYC).", "r²SCAN+SOC single point with density of states (8 atoms, 216 k-points, 1,728-point k-mesh for the density of states): 28 s on 16 vCPUs (AMD EPYC).", "r²SCAN+SOC single point with band energies (8 atoms, 216 k-points, bands at 12 k-points): 39 s on 4 vCPUs (AMD EPYC).", "Together these used 85 vCPU-minutes."]}}